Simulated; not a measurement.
{"subject": "Diffusion of one In adatom on bare TaC(100)", "series": ["Adatoms on bare TaC(100), in which the adatom changes", "In adatoms on bare faces of compounds and semiconductors, in which the substrate changes"], "substrate": "The cell has Ta₃₆C₃₆ and one adatom, in 9.45 × 9.45 Å at 90°, and is 22.2 Å high. The slab was cut from the bulk crystal, with 4 atomic layers. The lowest 2 are held at the bulk's places. Its lattice constants are r²SCAN+rVV10's. The clean slab was relaxed in each semilocal method, also from one random shake, which found nothing lower by over 0.02 eV.", "method": {"r²SCAN+rVV10": "Plane-wave PAW in our DFT code, with a cutoff of 450 eV (the middle of a smooth one), 4 × 4 k-points shifted off Γ, Gaussian smearing of 0.15 eV extrapolated to zero, and a dipole correction. Sites and saddles were run without spin, unless a test of each found a lower magnetic state. Each site and saddle is converged to 0.03 eV/Å on DFT's own forces, and each saddle's DFT curvature along its path is negative or nearly zero, unless a doubt says otherwise. Forces had an SCF tolerance of 1e-6 eV an atom, which is looser than the default. Each energy had the default, and the program's search for lower electronic states.", "rev-vdW-DF2": "Converged in the same way in the same cell, with a cutoff of 420 eV. Its points began at r²SCAN+rVV10's, and it had no search of its own for other sites or paths.", "RPBE": "Converged in the same way in the same cell, with a cutoff of 420 eV. Its points began at r²SCAN+rVV10's, and it had no search of its own for other sites or paths.", "search": "The learned potential PET-MAD-S v1.6.0 and then PET-OMAD-S v1.0.0, corrected to this case's 17 r²SCAN+rVV10 points, proposed the structures. From 6 unlike places it found 2 sites and traced 2 paths between sites. Exchange with the surface's atoms isn't covered. Every energy here is DFT's, but which sites a saddle joins, and the stability of each point in other directions, rest on that corrected potential.", "left_out": "The energies have no zero-point or thermal part, and no spin–orbit coupling. The cell is neutral, and the surface has no defects but those named."}, "known_errors": ["Against 87 measured barriers on flat faces, mostly of metals, r²SCAN+rVV10's median error is 26% (0.08 eV), more often too high than too low, which misses our mark of 20%. Between cases that share an adatom or a substrate and differ by over 0.1 eV, it has the right order in 169 of 186 pairs, with a mean error of 47% of the mean difference. The measurements have errors too, and those of different laboratories sometimes differ severalfold. Only 9 of them aren't on metals (Ge(001), Si(001), TiO2(110), graphene), and there the median error is 31% (0.09 eV), or 26% in PBEsol.", "Against 26 measured adsorption energies of metal atoms, nearly all on metals, r²SCAN+rVV10's median error is 26% (0.53 eV; always guessing the measured median gives 15%), and it binds too strongly in 21. That misses our mark of 10%.", "A harder search from other starts, begun on another potential, was made for 19 random cases of this sort (4 slower ones, on the less symmetric faces above all, had not ended, and may do worse). It changed 1 of 18 barriers by over 0.03 eV (+0.12 eV), and 3 more had a value in only one of the searches. Rearranged structures are only met by chance, and it met one over 0.1 eV below the usual search's lowest in 4 of those cases. In one its lowest site was 0.1 eV (3%) lower.", "Thicker or wider slabs of this sort weren't tried with an adatom."], "meanings": "An adsorption energy is from the clean slab and the free atom, and is negative where the atom binds. A barrier for hopping is the highest saddle on the lowest route that was found from the adatom's lowest site to a copy of it, less that site's energy. A structure counts as rearranged, and not as a site, if an atom of the slab has left its place, or if the adatom lies over 2 Å below where it would touch the slab from above (by covalent radii).", "energies_eV": {"barrier for hopping, in the easiest direction": {"r²SCAN+rVV10": 0.191, "rev-vdW-DF2": 0.168, "RPBE": 0.156}, "adsorption energy": {"r²SCAN+rVV10": -2.417, "rev-vdW-DF2": -2.278, "RPBE": -1.675}}, "agreement_between_methods": ["The barrier for hopping spans 0.035 eV among these 3 methods, or 20% of their mean size.", "The adsorption energy spans 0.742 eV among these 3 methods, or 35% of their mean size.", "They agree on the sign of each energy that more than one of them gives."], "second_code": "r²SCAN+rVV10 single points in VASP, on our DFT code's structures in that functional, at 600 eV and with its own PAW datasets, put the barrier for hopping in the easiest direction at 0.189 eV. That is -0.002 eV (-1%) from our DFT code's, and VASP's largest force on a free atom is 0.05 eV/Å.", "rates_per_second": {"about": "At 25, 100, 250 and 400 °C, for crossing one copy of that saddle from the site that its barrier counts from, by transition-state theory with no tunnelling or recrossing. Every method takes r²SCAN+rVV10's prefactors, which treat the adatom alone, on a held slab, as a quantum harmonic oscillator. The prefactors haven't been checked against measurements, and an error of 0.1 eV in a barrier changes a rate 49-fold at 25 °C and 5.6-fold at 400 °C.", "hopping, in the easiest direction": {"prefactor": "8.1e11, 8.1e11, 8.1e11, 8.1e11 (from vibrations of 1.3, 1.3 and 3.8 THz at the site, and 2.4 and 3.4 THz across the saddle)", "note": "The barrier is under 3 kT from 400 °C in rev-vdW-DF2 and RPBE. The motion is then no longer by separate hops, and the rate is only a scale.", "r²SCAN+rVV10": "4.8e8, 2.1e9, 1.2e10, 3.0e10", "rev-vdW-DF2": "1.2e9, 4.4e9, 1.9e10, 4.5e10", "RPBE": "1.9e9, 6.3e9, 2.5e10, 5.5e10", "fastest_over_slowest": "3.9, 3, 2.2, 1.8"}}, "routes_in_r²SCAN+rVV10": {"barrier for hopping, in the easiest direction": "Routes of this height span the whole plane. On the corrected potential one of them has 1 move, of 3.1 Å, and advances by (0.0, 3.1) Å."}, "sites_and_saddles_in_r²SCAN+rVV10": {"lowest site": {"nearest_neighbours_A": "1 C at 2.32, 4 Ta at 3.29", "height_over_the_clean_slab's_outermost_atom_A": 2.27, "most_displaced_atom_of_the_slab": "Ta, by 0.08 Å", "adatom's_Bader_charge_e": 0.13, "adatom's_Hirshfeld_moment_muB": 0.0, "change_in_the_work_function_eV": 0.46, "atoms_around_the_adatom_A": "In 0.00 0.00 0.00; C 0.00 0.00 -2.32; Ta 1.59 1.59 -2.41; Ta -1.59 1.59 -2.41; Ta 1.59 -1.59 -2.41; Ta -1.59 -1.59 -2.41; C 3.16 0.00 -2.28; C 0.00 3.16 -2.28; C 0.00 -3.16 -2.28; C -3.16 0.00 -2.28"}, "saddle of the hop": {"energy_over_the_lowest_site_eV": 0.191, "nearest_neighbours_A": "1 C at 2.67, 1 C at 2.84, 2 Ta at 2.95", "height_over_the_clean_slab's_outermost_atom_A": 2.29, "most_displaced_atom_of_the_slab": "Ta, by 0.08 Å", "adatom's_Bader_charge_e": 0.17, "adatom's_Hirshfeld_moment_muB": 0.0, "change_in_the_work_function_eV": 0.22, "adatom's_rough_share_of_the_motion_along_the_path": 0.99, "atoms_around_the_adatom_A": "In 0.00 0.00 0.00; C 0.00 -1.43 -2.26; C 0.00 1.74 -2.25; Ta 1.64 0.16 -2.44; Ta -1.65 0.16 -2.44; C 3.16 -1.43 -2.30; C -3.16 -1.43 -2.30; Ta 1.58 -3.00 -2.45; Ta -1.58 -3.00 -2.45"}}, "clean_surface": {"work_function_eV": {"r²SCAN+rVV10": 3.59, "rev-vdW-DF2": 3.88, "RPBE": 3.41}, "top_layer's_d_band_centre_from_the_Fermi_level_eV": {"r²SCAN+rVV10": {"Ta": 0.7}}}, "free_atom": {"moment_muB": {"r²SCAN+rVV10": 1.0, "rev-vdW-DF2": 1.0, "RPBE": 1.0}}, "run_times": ["r²SCAN+rVV10 relaxation of a clean slab in our DFT code (72 atoms): 499 s on 16 vCPUs (AMD EPYC).", "search for sites and paths on the learned potential PET-MAD-S v1.6.0 (73 atoms): 76 s on 8 vCPUs (AMD EPYC).", "r²SCAN+rVV10 single points that steer the search in our DFT code, 2 runs (73 atoms): 18 to 22 s each on one H100.", "search for sites and paths on the learned potential PET-OMAD-S v1.0.0, corrected to the DFT points so far, 3 runs (73 atoms): 67 to 142 s each on 8 vCPUs (AMD EPYC, Intel Xeon).", "r²SCAN+rVV10 points that settle a minimum, and its search for lower states, in our DFT code, 2 runs (73 atoms): 43 to 47 s each on one H100.", "r²SCAN+rVV10 points that settle a saddle, and its search for lower states, in our DFT code (73 atoms): 69 s on one H100.", "r²SCAN+rVV10 single point of a clean slab, with the search for lower states, in our DFT code (72 atoms): 606 s on 16 vCPUs (Intel Xeon).", "r²SCAN+rVV10 states of a free atom in our DFT code (1 atoms): 169 s on 8 vCPUs (AMD EPYC).", "r²SCAN+rVV10 single points for the adatom's vibrations in our DFT code, 2 runs (73 atoms): 26 to 43 s each on one H100.", "rev-vdW-DF2 relaxation of a clean slab in our DFT code, 2 runs (72 atoms): 44 to 298 s each on 16 vCPUs (AMD EPYC).", "rev-vdW-DF2 single point of a clean slab, with the search for lower states, in our DFT code (72 atoms): 289 s on 16 vCPUs (AMD EPYC).", "rev-vdW-DF2 states of a free atom in our DFT code (1 atoms): 131 s on 8 vCPUs (AMD EPYC).", "rev-vdW-DF2 points that settle a minimum, and its search for lower states, in our DFT code, 2 runs (73 atoms): 33 to 53 s each on one H100.", "rev-vdW-DF2 points that settle a saddle, and its search for lower states, in our DFT code (73 atoms): 49 s on one H100.", "RPBE relaxation of a clean slab in our DFT code, 2 runs (72 atoms): 25 to 300 s each on 16 vCPUs (AMD EPYC).", "RPBE single point of a clean slab, with the search for lower states, in our DFT code (72 atoms): 260 s on 16 vCPUs (AMD EPYC).", "RPBE states of a free atom in our DFT code (1 atoms): 86 s on 8 vCPUs (AMD EPYC).", "RPBE points that settle a minimum, and its search for lower states, in our DFT code, 2 runs (73 atoms): 31 to 53 s each on one H100.", "RPBE points that settle a saddle, and its search for lower states, in our DFT code (73 atoms): 64 s on one H100."]}